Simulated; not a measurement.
{"formula": "Ca2Pd3PtSb4", "space_group": "P-4m2", "property": "optical response and colour of a metal", "method": {"name": "r²SCAN", "program": "dft", "known_error": "In our tests on 21 metals, its reflectance near 633 nm missed the measured one by 4 percentage points in the median, but by 19 to 28 in copper, TiN and AuAl₂, and in an earlier test by 38 in VN."}, "notes": ["The spectrum is that of independent particles, without local fields or spin–orbit coupling. The free electrons' damping isn't calculated, but taken as 0.1 eV. The transitions between bands are smeared by 0.1 eV, and their lifetimes, which would smooth peaks and dips, are left out.", "A reflectance is a flat surface's at normal incidence, and the colour is that of its mirror reflection in daylight. They and ε are means over polarisations. The film is free-standing and has that mean ε, and the sunlight is AM1.5G. The sphere is far smaller than the wavelength, and a value for a range is a mean over photon energy. The dip is the lowest clear local minimum from 390 to 750 nm, and its place is only rough.", "The lowest plasmon is taken as the first energy at which ε₁ rises through zero with an ε₂ under 2, or under 5 if that zero is sharp. The strongest peak of energy loss can lie far higher. Over 8 eV ε₁ often grazes zero, so the plasmon can be many eV wide, and another zero could have counted. Its energy hasn't been tested against measurement."], "structure": {"cell": {"a": 4.574, "c": 10.819}, "sites": [["Ca", "2g", 0, 0.5, 0.2326], ["Pd", "1a", 0, 0, 0], ["Pd", "2g", 0, 0.5, 0.6325], ["Pt", "1b", 0.5, 0.5, 0], ["Sb", "1c", 0.5, 0.5, 0.5], ["Sb", "1d", 0, 0, 0.5], ["Sb", "2g", 0, 0.5, 0.8711]], "relaxed_in": "r²SCAN", "starting_structure": "a calculated one from the Alexandria database"}, "values": {"unscreened_plasma_energy_of_free_electrons_eV": 4.16, "least_unscreened_plasma_energy_over_polarisations_eV": 3.42, "polarisation_of_plasmon_and_onset": "across c", "lowest_plasmon_eV": 13.72, "interband_onset_eV": null, "reflectance_percent": {"450 nm": 35, "550 nm": 43, "633 nm": 60, "650 nm": 63}, "permittivity_at_633_nm": {"ε1": -6.2, "ε2": 7.8}, "dip_in_reflectance": {"wavelength_nm": 500, "reflectance_percent": 32}, "interband_ε2": {"0.5 eV": 89, "0.75 eV": 50, "1 eV": 30, "1.25 eV": 24, "1.5 eV": 15, "2 eV": 7.3, "3 eV": 8.8, "5 eV": 7.5}, "plasmonic_quality_−ε1/ε2_at_633_nm": 0.8, "colour_CIELAB": {"L*": 73, "a*": 14, "b*": 13, "C*": 19}, "sunlight_absorbed_by_an_opaque_piece_percent": 39, "daylight_through_a_10_nm_film_percent": 53, "width_of_hyperbolic_range_eV": 0.0, "absorption_of_a_small_sphere_in_water_um2_per_um3": {"400 to 700 nm": 27, "700 to 1350 nm": 5.6}, "mean_interband_ε2_from_800_to_2500_nm": 38}, "ground_state": {"method": "r²SCAN", "program": "dft", "energy_above_hull_meV_per_atom": 68, "magnetic_order": "none"}, "notes_on_the_results": {"notes": ["The free electrons' plasma energy is 4.16 eV (4.5 across c and 3.4 along c). The plasmon is given for light polarised across c, where the crystal conducts best. That polarisation's ε₁ first rises through zero at 2.34 eV, but with an ε₂ of 5.5 that is too damped to count as a plasmon. The lowest zero that is sharp, or has little loss, is the plasmon at 13.72 eV.", "Up to 8 eV, the mean ε₂ of the transitions between bands has a local peak of 8.8 at 3.0 eV. For light polarised across c, the ε₂ of the transitions between bands is already over 1 at 0.3 eV, the lowest energy that is looked at, so no onset is given. A clear window, in which it stays under 1 just above the plasmon, is looked for only where the plasmon lies under 5 eV.", "At 633 nm, depending on the polarisation, it reflects 61% across c and 58% along c, a contrast of 3 points.", "Between 0.5 and 5 eV, a small sphere of it in water absorbs with its most prominent peak at 2.23 eV, where its cross-section for each volume is 41 μm² per μm³ and ε is −2.4 + 5.3i for the polarisation that absorbs most. By 5 eV that cross-section has risen further, to 56. The sphere's plasmon needs ε₁ near −3.5 and a small ε₂.", "From 5.96 eV to 6.93 eV, ε₁ is negative for one polarisation and positive for another, and that is the widest of several such stretches. But to count as hyperbolic it has to be larger in size than ε₂ in both, and no such range is 0.05 eV wide. Within that stretch it comes nearest at 6.65 eV, where ε is −0.63 + 5.1i across c and 0.65 + 5.3i along c."]}, "run_times": {"this_property": ["r²SCAN single point with independent-particle optics (10 atoms, 256 k-points, 128-point k-mesh for the optics, 172 bands, k·p interpolation between the k-points): 3.5 min on 4 vCPUs (AMD EPYC)."]}}